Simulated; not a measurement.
{"formula": "Sr5Bi3F", "space_group": "I4/mcm", "property": "band gap under pressure", "method": {"name": "r²SCAN+rVV10, from cells of slightly less and more volume with the shape and atoms relaxed, at 0 K", "program": "dft", "known_error": "In our tests of r²SCAN on nine mostly stiff crystals without moments, the gap's dE/d ln V was on average 1.0 eV from the measured one and its dE/dP 7 meV per GPa, though a soft crystal's error per GPa can be many times that."}, "notes": ["The remaining notes are on the crystal's structure and ground state.", "Without spin–orbit coupling, the gap in r²SCAN+rVV10 of a compound of Pb, Bi or Po can be far wider than the real one, as it is in PbTe and Bi₂Te₃.", "With spin–orbit coupling a gap in r²SCAN+rVV10 is usually too narrow, so it needn't be nearer the real one than the gap without."], "caution": "Some of these results are doubtful; see the notes after them.", "values": {"gap_slope_with_pressure_meV_per_GPa": 42.2, "gap_slope_with_log_volume_eV": -1.45, "least_direct_gap_slope_with_log_volume_eV": -1.45, "hydrostatic_bulk_modulus_GPa": 34.4}, "structure": {"cell": {"a": 9.078, "c": 14.72}, "sites": [["Sr", "4c", 0, 0, 0], ["Sr", "16l", 0.1485, 0.6485, 0.1421], ["Bi", "4a", 0, 0, 0.25], ["Bi", "8h", 0.3449, 0.8449, 0], ["F", "4b", 0, 0.5, 0.25]], "relaxed_in": "r²SCAN+rVV10", "starting_structure": "a guess, made by putting other elements into another crystal's structure, and relaxing or resizing it with learned potentials"}, "ground_state": {"method": "r²SCAN+rVV10", "program": "dft", "energy_above_hull_meV_per_atom": 0, "band_gap_eV": 0.49, "band_gap_with_spin_orbit_eV": 0.0, "magnetic_order": "none"}, "notes_on_the_results": {"notes": ["With 2% less and more volume (steps of 0.02 in ln V), and the shape and atoms relaxed, the pressure changes by +0.72 and −0.66 GPa, which is a bulk modulus of 34.4 GPa. Each 1% of volume changes a by 0.33% and c by 0.34%.", "The r²SCAN+rVV10 gap changes by +29 meV when squeezed and by −29 meV when stretched, so dE/d ln V is −1.45 eV and dE/dP is 42.2 meV per GPa.", "The gap stays direct, so the least direct gap has nearly the same slope.", "Spin–orbit coupling closes the gap in r²SCAN+rVV10, so these values, which leave it out, may be far off."]}, "run_times": {"this_property": ["r²SCAN+rVV10 relaxation in a fixed cell, 5 runs (18 atoms, 75 k-points): from 12 s (1 step) to 23 s (4 steps) on 16 vCPUs (AMD EPYC), summing to 83 s.", "r²SCAN+rVV10 single point with band energies, 3 runs (18 atoms, 75 k-points, bands at 15 k-points): 12 to 13 s each on 16 vCPUs (AMD EPYC), summing to 37 s.", "Together these used 32 vCPU-minutes."]}}